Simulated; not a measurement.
{"formula": "Ta2FePtSn2", "space_group": "I-42d", "property": "point defect", "of": {"defect": "Ta vacancy"}, "method": {"name": "r²SCAN supercell at one k-point, searched from several starting structures in PBEsol, corrected for its size, and set against HSE06's band edges", "program": "VASP 6.6.1, with our DFT code for the band edges and the permittivity, and pydefect 0.10.1 for the correction"}, "notes": ["Charges from +3 to −3 were calculated, in a supercell of 60 atoms whose images lie 11.4 Å apart. There, at one mean-value k-point, away from Γ, VASP relaxed 22 defect structures with PBEsol, and then, with r²SCAN, the best at each charge that the defect held. A relaxation stops, often at its first step in the second functional, once it is predicted to gain under 4 meV more in the first or 8 meV in the second, and that gain is counted. One that runs out of steps may have up to 50 meV left. The size correction (after Kumagai and Oba) uses a static permittivity of 31 to 32 by axis.", "This method has missed carriers that trap themselves on low-spin Co in its oxides, so it may miss one on Fe and Pt here, and a level near a band edge may in truth be deeper.", "The remaining notes are on the crystal's structure and ground state.", "r²SCAN puts the magnetic metals Cr, Fe and Co too low in energy beside many of their compounds, so one that has been made can seem unstable, most of all where that element is among its competing phases.", "In an intermetallic compound, boride, carbide or silicide of a transition metal, the gap in r²SCAN can be too wide as well as too narrow."], "caution": "The crystal's structure or ground state is in some doubt; see the notes after the results.", "values": {"host_band_gap_eV": 1.4, "stable_charges": null, "transition_levels": [{"charges": "0/-2", "above_valence_band_eV": 0.38, "below_conduction_band_eV": 1.02}, {"charges": "-2/-3", "above_valence_band_eV": 0.4, "below_conduction_band_eV": 1.0}], "formation_energy_with_fermi_level_at_valence_band_top_eV": {"0": 3.03, "-1": 3.54, "-2": 3.79, "-3": 4.19}, "formation_energy_with_fermi_level_in_mid_gap_eV": 2.08, "growth_for_these_energies": {"favours_the_defect": "most", "chemical_potentials_from_elements_at_0_K_eV": {"Ta": -0.22}, "in_equilibrium_with": ["elemental Fe", "elemental Sn", "solid Ta₄Pt₅Sn₅ from OQMD"]}, "opposite_growth": {"chemical_potentials_from_elements_at_0_K_eV": {"Ta": -0.11}, "in_equilibrium_with": ["elemental Sn", "solid Ta₆Fe₇ from the Materials Project", "solid Ta₁₃Pt₃ from our own calculations"], "adds_to_formation_energy_eV": 0.12}, "unpaired_electrons": {"0": 3, "-2": 3, "-3": 2}}, "structure": {"cell": {"a": 6.107, "c": 12.094}, "sites": [["Ta", "8d", 0.2348, 0.25, 0.125], ["Fe", "4a", 0, 0, 0], ["Pt", "4b", 0, 0, 0.5], ["Sn", "8d", 0.7638, 0.25, 0.125]], "relaxed_in": "r²SCAN", "starting_structure": "a calculated one from the Open Quantum Materials Database"}, "ground_state": {"method": "r²SCAN", "program": "our DFT code", "energy_above_hull_meV_per_atom": 9, "magnetic_order": "none"}, "notes_on_the_results": {"notes": ["Aligned by the mean electrostatic potential, HSE06's valence-band top lies 0.26 eV below r²SCAN's, and its conduction-band bottom 0.13 eV above r²SCAN's, whose gap is 1.01 eV with the supercell's settings. These values leave out spin–orbit coupling, which narrows the ground state's gap by 0.05 eV. Unless it is said below, a deep level stays put while those edges move, so its depth changes by that edge's shift.", "The level (0/−2) takes more than one electron at once (negative U), and there the charge −1 lies 0.13 eV higher. At a charge of 0 and −2 the hole has a wide orbital made of the band's own states, so that hole's energy is counted from the valence-band top, and moves with it from r²SCAN to HSE06.", "At a charge of 0, with three unpaired electrons and 72% of the atoms' spin on five Fe, its 2 nearest Fe (at first 2.58 Å away) move about 0.05 Å outwards, its 2 nearest Pt (at first 2.69 Å away) move about 0.1 Å outwards, and its 5 nearest Sn (at first 2.88 to 3.05 Å away) move about 0.05 Å inwards. At a charge of −2, with three unpaired electrons and 63% of the atoms' spin on three Fe, its 2 nearest Fe (at first 2.58 Å away) move about 0.1 Å outwards, its 2 nearest Pt (at first 2.69 Å away) move about 0.1 Å outwards, and its 5 nearest Sn (at first 2.88 to 3.05 Å away) move about 0.05 Å inwards. At a charge of −3, with two unpaired electrons and 66% of the atoms' spin on two Fe, its 2 nearest Fe (at first 2.58 Å away) move about 0.1 Å outwards, its 2 nearest Pt (at first 2.69 Å away) move about 0.15 Å outwards, and its 5 nearest Sn (at first 2.88 to 3.05 Å away) move about 0.1 Å inwards.", "The following capture's numbers are only for information, and aren't settled, since a carrier has a wide orbital, which so small a cell confines. At a charge of 0 the defect can capture an electron from the conduction-band bottom, which frees 0.89 eV. The atoms then move, by 1.3 amu^½ Å in mass-weighted distance, and give 0.06 eV to phonons, so the emission peaks at 0.84 eV. They relax too little within the cell for the phonons' energy to be told from noise, but by a classical estimate the band is 0.13 eV wide at half its height at 300 K. As it came, that energy is 24 meV, for a Huang–Rhys factor of 2.3, which is only for information. The two states' parabolas cross 3.2 eV up, which is the classical barrier to capture without light. Any error in HSE06's gap passes into these energies. This capture is at the level (0/−1), 0.51 eV above the valence-band top and 0.89 eV below the conduction-band bottom. That isn't among the levels above, since the state at a charge of −1 misses being stable by 0.13 eV where it comes nearest. In that state, with four unpaired electrons and 68% of the atoms' spin on four Fe, its 2 nearest Fe (at first 2.58 Å away) move about 0.1 Å outwards, its 2 nearest Pt (at first 2.69 Å away) move about 0.1 Å outwards, and its 5 nearest Sn (at first 2.88 to 3.05 Å away) move about 0.1 Å inwards.", "These further numbers aren't settled. A state at a charge of +2 isn't counted, since a carrier is too loosely held for this method to be trusted on its energy. If it is counted, then by r²SCAN's own states, at +2, +1, 0, −1, −2 and −3, (+2/0) lies 0.05 eV above the valence-band top. A carrier in a wide orbital is counted from its band edge there, and moves with it from r²SCAN to HSE06. The energy of so spread a hole depends on the cell. At its one k-point, the perfect crystal's highest filled level lies 0.23 eV below the valence-band top.", "A separate search, for the crystal's doping limits, found this defect lower, with a formation energy at the valence-band top of 5.16 eV at a charge of −4 and 6.19 eV at −5. So which charges are stable isn't settled, nor is any level or energy that this undercuts. The charge +1 would be stable if its energy weren't taken to move with the valence-band top from r²SCAN to HSE06. In our runs HSE06 gave about two thirds of such defects a positive charge, so any level near that band may be wrong, and +1 may be stable.", "These numbers aren't settled, and are only for information. The charges that came out stable are 0, −2 and −3. With the Fermi level at the valence-band top, the formation energy came out at 3.32 eV at a charge of +1.", "With the Fermi level less than 0.01 eV below the conduction-band bottom its energy is below zero, so it would form until it had pushed the Fermi level back.", "Each charge's spin was chosen at a k-point that splits degenerate levels, and in PBEsol unless another came close there, so a higher one may be the true one. HSE06 may make the gap of a non-magnetic compound of Fe far too wide, as it does pyrite's by over 1 eV, so levels may lie nearer one edge or both than is given. The edges' error also passes into the formation energies of charged states, and of those with a shallow or localised carrier.", "The remaining notes are on the crystal's structure and ground state.", "The crystal lies 9 meV per atom above another structure of this formula, one from our own calculations in space group R3m."], "on_the_method": {"known_error": "This sort of defect wasn't checked systematically, but donors' levels deeper than 0.1 eV were 0.4 eV from measured ones on average, and anion vacancies' 0.6 eV; formation energies were 0.5 eV off for Schottky and Frenkel pairs, nearly all in halides, and a like calculation of neutral oxygen vacancies was 0.8 eV off."}}, "run_times": {"this_property": ["Our DFT code, r²SCAN single point (12 atoms, 75 k-points): 12 s on 4 vCPUs (AMD EPYC).", "Our DFT code, HSE06 single point with band energies (12 atoms, 75 k-points, bands at 3 k-points): 88 s on 16 vCPUs (AMD EPYC).", "Our DFT code, r²SCAN single point with band energies (12 atoms, 75 k-points, bands at 4 k-points): 9 s on 4 vCPUs (AMD EPYC).", "Our DFT code, r²SCAN DFPT Γ-point phonons, permittivity and Born charges with their ground state (12 atoms, 5×5×5 k-mesh, further k-points of its own for the field's response): 99 s on 16 vCPUs (AMD EPYC).", "pydefect, finite-size charge corrections, 27 runs: 2 to 3 s each on 4 vCPUs (AMD EPYC), summing to 62 s.", "Its runs, timed or not, include those on the perfect crystal, and any on an element, but not those behind its hull of competing phases."]}}